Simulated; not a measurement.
{"formula": "Y5Zn3", "space_group": "P4/mmm", "property": "magnetic ground state among collinear orders", "method": {"name": "r²SCAN", "program": "dft", "known_error": "On metals with no moment on V to Ni or in an f shell in our tests, it told rightly whether a magnet has a net moment or is an antiferromagnet in 4 of 7, gave moments to 7 of 18 that have no magnetic order, and made weak magnets' moments several times too large. Its competing phases and elements may have used any of our builds. Put on one zero, their energies agreed within 0.13 meV per atom in nine of ten, but about one magnetic run in fifty ended in another state."}, "notes": ["The moments are spins alone, and a site's is that within a sphere whose radius is about 0.4 of its atom's shortest bond.", "A label such as Y2 counts that element's sites, in the structure's order.", "r²SCAN can give a metal moments that are too large, or that the real one lacks, and can choose the wrong order."], "caution": "Some of these results are doubtful; see the notes after them.", "structure": {"cell": {"a": 3.574, "c": 15.925}, "sites": [["Y", "1a", 0, 0, 0], ["Y", "2g", 0, 0, 0.2218], ["Y", "2h", 0.5, 0.5, 0.3892], ["Zn", "1b", 0, 0, 0.5], ["Zn", "2h", 0.5, 0.5, 0.1109]], "relaxed_in": "r²SCAN", "starting_structure": "a calculated one from the Alexandria database"}, "values": {"magnetic_order": "antiferromagnetic", "kind_of_order_is_decided_in_this_method": true, "net_moment_μB_per_formula_unit": 0.0, "site_moments_μB": {"Y2": [0.15, -0.15], "Y3": [0.13, -0.13]}, "list_of_orders": [{"order": "the ground state's order (spins opposed in none of the Y3–Y3 pairs at 3.56 Å, half of the Y2–Y2 pairs at 3.58 Å, half of the Y3–Y3 pairs at 3.58 Å and all of the Y2–Y2 pairs at 7.08 Å)", "energy_meV_per_magnetic_atom": -13.6}, {"order": "spins opposed in none of the Y3–Y3 pairs at 3.56 Å, half of the Y2–Y2 pairs at 3.58 Å, half of the Y3–Y3 pairs at 3.58 Å and none of the Y2–Y2 pairs at 7.08 Å", "energy_meV_per_magnetic_atom": -10.7}, {"order": "spins opposed in all of the Y3–Y3 pairs at 3.56 Å, half of the Y2–Y2 pairs at 3.58 Å, half of the Y3–Y3 pairs at 3.58 Å and all of the Y2–Y2 pairs at 7.08 Å", "energy_meV_per_magnetic_atom": -4.9}, {"order": "parallel spins", "energy_meV_per_magnetic_atom": 0}]}, "ground_state": {"method": "r²SCAN", "program": "dft", "energy_above_hull_meV_per_atom": 20}, "notes_on_the_results": {"notes": ["By their coarse meshes of k-points, the list's energies can be several meV off.", "Spins are parallel out to 3.53 Å, and opposed in half of the Y2–Y2 pairs at 3.57 Å and in half of the Y3–Y3 pairs at 3.57 Å.", "This is the lowest state found from 17 collinear starts. The list's distances and energies, per magnetic atom, are from rougher runs with fewer k-points, on the structure relaxed from parallel spins. With the two compared states relaxed and with the full k-points, this state lies 14.8 meV per magnetic atom below parallel spins. The list leaves out further states, from +1.0 up. The atoms that count as magnetic here are 4/5 of the Y."]}}